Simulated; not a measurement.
{"formula": "Mn3(PO4)2", "space_group": "P2_1/c", "property": "magnetic ground state among collinear orders", "method": {"name": "r²SCAN+U (U = 1.7 eV on Mn)", "program": "dft", "known_error": "On oxides and halides with a U in our tests, it told rightly whether a magnet has a net moment or is an antiferromagnet in 158 of 184, missed measured ordered moments by 0.3 μB on average, and gave an order to 10 of 11 that really have none. Its competing phases and elements may have used one too. Put on one zero, their energies agreed within 0.13 meV per atom in nine of ten, but about one magnetic run in fifty ended in another state."}, "notes": ["The moments are spins alone, and a site's is that within a sphere whose radius is about 0.4 of its atom's shortest bond.", "A label such as Mn1 counts that element's sites, in the structure's order.", "In our tests on oxides of divalent Mn or Ni, the gap in r²SCAN with a U was mostly too narrow, by up to 1.8 eV."], "caution": "Some of these results are doubtful; see the notes after them.", "structure": {"cell": {"a": 8.793, "b": 11.509, "c": 6.261, "beta": 98.9}, "sites": [["Mn", "4e", 0.0581, 0.115, 0.1514], ["Mn", "4e", 0.2744, 0.0747, 0.6686], ["Mn", "4e", 0.3656, 0.6944, 0.6261], ["P", "4e", 0.0875, 0.6393, 0.888], ["P", "4e", 0.3929, 0.086, 0.1922], ["O", "4e", 0.0646, 0.205, 0.604], ["O", "4e", 0.0722, 0.5678, 0.6765], ["O", "4e", 0.1251, 0.567, 0.0952], ["O", "4e", 0.2186, 0.7272, 0.8745], ["O", "4e", 0.2711, 0.0819, 0.9874], ["O", "4e", 0.2992, 0.1243, 0.3678], ["O", "4e", 0.4677, 0.5348, 0.7413], ["O", "4e", 0.4819, 0.6766, 0.3321]], "relaxed_in": "r²SCAN+U (U = 1.7 eV on Mn)", "starting_structure": "a calculated one from the Materials Project"}, "values": {"magnetic_order": "ferrimagnetic", "kind_of_order_is_decided_in_this_method": false, "net_moment_μB_per_formula_unit": 5.0, "magnetisation_T": 0.37, "site_moments_μB": {"Mn1": 4.21, "Mn2": -4.08, "Mn3": 4.18, "O2": 0.04, "O4": 0.04, "O8": 0.04}, "list_of_orders": [{"order": "spins opposed in none of the Mn1–Mn1 pairs at 3.32 Å, none of the Mn3–Mn3 pairs at 3.38 Å, all of the Mn2–Mn3 pairs at 3.51 Å, all of the Mn1–Mn3 pairs at 3.97 Å and all of the Mn3–Mn3 pairs at 5.41 Å", "energy_meV_per_magnetic_atom": -10.4}, {"order": "the ground state's order (spins opposed in none of the Mn1–Mn1 pairs at 3.32 Å, none of the Mn3–Mn3 pairs at 3.38 Å, all of the Mn2–Mn3 pairs at 3.51 Å, none of the Mn1–Mn3 pairs at 3.97 Å and none of the Mn3–Mn3 pairs at 5.41 Å)", "energy_meV_per_magnetic_atom": -9.8}, {"order": "spins opposed in all of the Mn1–Mn1 pairs at 3.32 Å, none of the Mn3–Mn3 pairs at 3.38 Å, all of the Mn2–Mn3 pairs at 3.51 Å, none of the Mn1–Mn3 pairs at 3.97 Å and all of the Mn3–Mn3 pairs at 5.41 Å", "energy_meV_per_magnetic_atom": -9.4}, {"order": "parallel spins", "energy_meV_per_magnetic_atom": 0}]}, "ground_state": {"method": "r²SCAN+U", "program": "dft", "energy_above_hull_meV_per_atom": 0}, "notes_on_the_results": {"notes": ["By their coarse meshes of k-points, the list's energies can be several meV off.", "The magnetic order is undecided, since the lowest states are too close to rank with confidence. One of them has opposed spins and no net moment, and the values are for another. Spins are parallel out to 3.38 Å, and opposed in all of the Mn2–Mn3 pairs at 3.51 Å and in all of the Mn1–Mn2 pairs at 3.52 Å.", "No state is clearly lower than this one, of those found from 74 collinear starts. The list's distances and energies, per Mn, are from rougher runs with fewer k-points, on the structure relaxed from parallel spins. With the full k-points, and relaxed only where that promised a gain, this state lies 9.8 meV per Mn below parallel spins. Relaxing this order promised next to no gain, so its structure is the one to which the parallel start relaxed. The gap depends on the order: in r²SCAN+U and on the same k-points, another state, with opposed spins and no net moment, has a gap that is 0.22 eV wider. The list leaves out further states, from −9.2 up."]}}